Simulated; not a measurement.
{"formula": "Fe10O9F11", "space_group": "P1", "property": "relaxed structure and formation energy", "method": {"name": "r²SCAN+U (U = 2.5 eV on Fe)", "program": "dft", "known_error": "On oxides and halides with a U in our tests, it missed measured formation enthalpies by 0.03 eV per atom and volumes by 1% on average. Its competing phases and elements may have used any of our builds. Put on one zero, their energies agreed within 0.13 meV per atom in nine of ten, but about one magnetic run in fifty ended in another state."}, "notes": ["A learned potential took the relaxation's first steps, and DFT finished it. No distortion of lower symmetry was looked for, except any that an order of spins or orbitals brings, so the crystal may be unstable against one.", "The hull is built from a list of measured and predicted phases of these elements, in the same method. Most of those were relaxed by a learned potential and then loosely by DFT, which in a few left the potential's cell as it was.", "The energies of the metals with a U, and of O₂, F₂ and Cl₂, each have a shift that is fitted to measured formation enthalpies.", "In our tests on fluorides of Cr and Co, the method favoured the metal's higher valence by about 0.2 eV per metal atom, which bears on the energy above the hull.", "A label such as Fe1 counts that element's sites, in the structure's order.", "The formation energy is relative to Fe's fitted energy, O₂'s fitted energy and F₂'s fitted energy.", "In our tests on five chlorides and bromides, the gap in r²SCAN with a U was up to 1.5 eV too narrow. We have tested no fluoride, whose gap may be several eV too narrow.", "r²SCAN+U can choose the wrong magnetic order, or give one to a crystal that really has none."], "caution": "Some of these results are doubtful; see the notes after them.", "structure": {"cell": {"a": 4.664, "b": 4.687, "c": 15.292, "alpha": 90.35, "beta": 90.36, "gamma": 91.61}, "sites": [["Fe", "1a", 0, 0, 0], ["Fe", "1a", -0.0001, 0.0018, 0.8035], ["Fe", "1a", 0.4117, 0.5091, 0.1038], ["Fe", "1a", 0.4124, 0.502, 0.9019], ["Fe", "1a", 0.416, 0.5151, 0.7006], ["Fe", "1a", 0.4393, 0.4749, 0.31], ["Fe", "1a", 0.4655, 0.5005, 0.4948], ["Fe", "1a", 0.9204, 0.9457, 0.6096], ["Fe", "1a", 0.9484, -0.0084, 0.4024], ["Fe", "1a", 0.9899, 0.0144, 0.195], ["O", "1a", 0.1392, 0.7971, 0.7039], ["O", "1a", 0.1532, 0.81, 0.1002], ["O", "1a", 0.1547, 0.8054, 0.9017], ["O", "1a", 0.251, 0.2904, 0.4048], ["O", "1a", 0.262, 0.3104, 0.0022], ["O", "1a", 0.2621, 0.3105, 0.2024], ["O", "1a", 0.2629, 0.3083, 0.8008], ["O", "1a", 0.6304, 0.6693, 0.6036], ["O", "1a", 0.6519, 0.6863, 0.4], ["F", "1a", 0.1444, 0.7817, 0.5118], ["F", "1a", 0.1604, 0.7973, 0.293], ["F", "1a", 0.2274, 0.2798, 0.6036], ["F", "1a", 0.656, 0.7068, 0.0013], ["F", "1a", 0.6523, 0.7051, 0.803], ["F", "1a", 0.6627, 0.7065, 0.1989], ["F", "1a", 0.7399, 0.179, 0.5137], ["F", "1a", 0.7439, 0.1874, 0.705], ["F", "1a", 0.7581, 0.2051, 0.0992], ["F", "1a", 0.7545, 0.1939, 0.291], ["F", "1a", 0.76, 0.2017, 0.9016]], "relaxed_in": "r²SCAN+U (U = 2.5 eV on Fe)", "before_relaxation": {"source": "a calculated one from the Materials Project", "space_group": "P1", "cell": {"a": 4.751, "b": 4.764, "c": 15.552, "alpha": 90.34, "beta": 90.36, "gamma": 91.3}, "sites": [["Fe", "1a", 0, 0, 0], ["Fe", "1a", 0.0055, 0.0087, 0.8029], ["Fe", "1a", 0.4146, 0.5096, 0.1042], ["Fe", "1a", 0.42, 0.5032, 0.9018], ["Fe", "1a", 0.4293, 0.5257, 0.6998], ["Fe", "1a", 0.4473, 0.4894, 0.3098], ["Fe", "1a", 0.4727, 0.515, 0.4953], ["Fe", "1a", 0.9315, 0.9632, 0.6083], ["Fe", "1a", 0.9558, 0.0077, 0.4026], ["Fe", "1a", 0.9895, 0.0202, 0.196], ["O", "1a", 0.1438, 0.8122, 0.7025], ["O", "1a", 0.1511, 0.8185, 0.1014], ["O", "1a", 0.1588, 0.8167, 0.9012], ["O", "1a", 0.2645, 0.3093, 0.4054], ["O", "1a", 0.265, 0.3189, 0.0024], ["O", "1a", 0.2676, 0.3196, 0.2043], ["O", "1a", 0.2711, 0.3221, 0.7991], ["O", "1a", 0.6346, 0.6856, 0.6026], ["O", "1a", 0.6538, 0.6976, 0.3996], ["F", "1a", 0.1478, 0.7998, 0.5104], ["F", "1a", 0.158, 0.8105, 0.2944], ["F", "1a", 0.243, 0.2957, 0.6025], ["F", "1a", 0.6561, 0.7094, 0.0013], ["F", "1a", 0.6575, 0.7114, 0.8027], ["F", "1a", 0.6605, 0.7132, 0.1998], ["F", "1a", 0.7559, 0.1942, 0.5128], ["F", "1a", 0.7561, 0.2, 0.7038], ["F", "1a", 0.7621, 0.2089, 0.1002], ["F", "1a", 0.7639, 0.2022, 0.2921], ["F", "1a", 0.7669, 0.2057, 0.9012]]}}, "values": {"formation_energy_eV_per_atom": -2.137, "energy_above_hull_meV_per_atom": 23, "band_gap_eV": 1.18, "gap_is_direct": false, "least_direct_gap_eV": 1.22, "density_g_per_cm3": 4.53, "volume_Å3_per_atom": 11.14, "magnetic_order": "ferrimagnetic", "kind_of_order_is_decided_in_this_method": true, "net_moment_μB_per_formula_unit": 1.0, "dimensions_of_bonding": 3, "is_polar": true, "nearest_neighbours_Å": {"Fe–O": 1.85, "Fe–F": 1.99}, "neighbours": {"Fe1, Fe2, Fe3, Fe4 and Fe5": "3 O at 1.86 to 1.95 Å and 3 F at 2.02 to 2.20 Å [FeO₃F₃ octahedron, uneven bonds, angles 78 to 108°]", "Fe6 and Fe7": "3 O at 1.90 to 1.98 Å and 3 F at 2.02 to 2.27 Å [FeO₃F₃ octahedron, uneven bonds, angles 75 to 107°]", "Fe8 and Fe10": "2 O at 1.85 to 1.91 Å and 4 F at 1.99 to 2.10 Å [FeO₂F₄ octahedron, uneven bonds, angles 81 to 99°]", "Fe9": "2 O at 1.96 Å and 4 F at 2.16 Å [FeO₂F₄ octahedron, angles 77 to 104°]", "O1, O2, O3, O5, O6, O7 and O8": "3 Fe at 1.85 to 1.98 Å", "O4 and O9": "3 Fe at 1.90 to 1.96 Å", "F1, F2, F7 and F10": "3 Fe at 1.99 to 2.16 Å", "F3, F4, F5, F8 and F9": "3 Fe at 2.02 to 2.25 Å", "F6 and F11": "3 Fe at 2.06 to 2.27 Å"}, "shortest_distances_of_other_pairs_Å": {"Fe–Fe": 2.83}, "lowest_mixture_of_other_formulas": [{"formula": "Fe2O3", "space_group": "R-3c", "share_of_atoms": 0.5, "formation_energy_eV_per_atom": -1.703, "structure_is_from": "the Materials Project"}, {"formula": "FeF3", "space_group": "R-3c", "share_of_atoms": 0.4, "formation_energy_eV_per_atom": -2.638, "structure_is_from": "the Materials Project"}, {"formula": "FeF2", "space_group": "P4_2/mnm", "share_of_atoms": 0.1, "formation_energy_eV_per_atom": -2.537, "structure_is_from": "the Materials Project"}], "energy_above_that_mixture_meV_per_atom": 23}, "notes_on_the_results": {"notes": ["Through its 2 to 3 O and 3 to 4 F, each Fe shares edges with 2 Fe, and corners with 8 Fe (Fe–O/F–Fe 119 to 142°).", "No other structure of this formula was found to lie lower.", "Occupations of the d shells' natural orbitals, out of 1 for each spin, with U = 2.5 eV on Fe: Fe1, majority 1.00, 0.99 × 4 and minority 0.24, 0.23, 0.13, 0.12, 0.08; Fe2, majority 1.00, 0.99 × 3, 0.98 and minority 0.24, 0.23, 0.13, 0.12, 0.08; Fe3, majority 0.99 × 4, 0.98 and minority 0.24, 0.23, 0.13, 0.12, 0.08; Fe4, majority 0.99 × 5 and minority 0.24, 0.23, 0.13, 0.12, 0.08. Other sites are left out.", "The electrons with a U may settle in several states, and this is the lowest that a search found in this cell.", "The band gap is indirect, from the zone-boundary point k = (−0.5, 0.5, 0.5) to the zone-boundary point k = (0, 0, 0.5). Both edges of the gap belong to the majority spin. The least direct gap within one spin lies at the zone-boundary point k = (0, 0.5, 0). Here k is in the reciprocal axes of the conventional cell."]}, "run_times": {"relaxation_and_ground_state": ["The learned potential PET-OMat, first guess at the structure, which DFT may not use (30 atoms): 17 s on 4 vCPUs (AMD EPYC).", "r²SCAN+U single point, 70 runs: from 12 s (30 atoms, 32 k-points, light settings) to 2.5 min (60 atoms, 30 k-points, spin-polarised, light settings) on 16 vCPUs, summing to 42 min.", "r²SCAN+U search for the lowest filling of the orbitals, 2 runs (30 atoms, spin-polarised, light settings): 65 s (12 k-points) and 13 min (9 k-points) on 4 vCPUs (AMD EPYC).", "r²SCAN+U relaxation, 7 runs (spin-polarised): from 61 s (30 atoms, 32 k-points, 9 steps) to 4.7 min (60 atoms, 36 k-points, 9 steps) on 16 vCPUs (AMD EPYC), summing to 15 min.", "r²SCAN+U single point with band energies, 2 runs (30 atoms, 112 k-points, spin-polarised): 1.9 min (bands at 108 k-points) and 1.9 min (bands at 74 k-points) on 16 vCPUs.", "Together these used 17 vCPU-hours."]}}